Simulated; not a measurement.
{"reaction": "[Sn(C₂O₄)(OH)₂(H₂O)₂] + C₂H₂O₄ ⇌ [Sn(C₂O₄)₂(H₂O)₂] + 2 H₂O", "what": "Exchange of hydroxide, oxide or water for C₂H₂O₄, to give Sn(IV) with 2 × oxalate, at a net charge of 0", "ligand": {"name": "oxalate", "as_a_neutral_molecule": "C₂H₂O₄", "SMILES_without_its_movable_protons,_and_with_its_donors_numbered": "[O-:1]C(=[O:2])C([O-:3])=[O:4]"}, "about": "An equilibrium in water at 25 °C and infinite dilution, of the sort that decides what wet etches, cleans and polishes dissolve and keep in solution. A complex here has one central atom, and is given in its lowest form found, with whatever number of bound waters that has. Ions and ligands are crossed to fill series, so many of these species would really precipitate, polymerise or react further, or form too slowly to be seen, and none of that is considered.", "series": ["Exchange of hydroxide, oxide or water for C₂H₂O₄, to give M(IV) with 2 × oxalate, at a net charge of 0", "Exchange of hydroxide, oxide or water for L, with a charge of 0, to give Sn(IV) with 2 × L, at a net charge of 0", "Exchange of hydroxide, oxide or water for C₂H₂O₄, to give Sn(IV) with n × oxalate, at a net charge of 0", "Exchange of hydroxide, oxide or water for C₂H₂O₄, to give Sn(IV) with 2 × oxalate, at a net charge of q"], "method": {"solvent": "There are two models of the water, both inside a continuum. The fuller one gives each solute 12 explicit outer waters, beyond any that are bound to its centre. The other has no outer waters. The continuum has no hydrogen bonds, and hydrates small or highly charged ions too weakly, so without outer waters a reaction that neutralises charge is often too favourable by many powers of ten.", "structures": "The learned potential OrbMol-v2, with a cheap continuum and corrections from DFT, searched the number of bound waters, the donors, the protons' places, the shape and the conformation. The lowest forms were then relaxed in B3LYP-D4 by PySCF, in C-PCM water with SMD's radii, with def2-SVP on H to F, def2-TZVP on heavier atoms (less the main groups' f functions), and diffuse functions on N, chalcogens and halogens. They were ranked by their free energy in ωB97M-V, the main method, less 8 kJ/mol for each bound water, which is our estimate of its gain from outer waters. The lowest was given outer waters, as were any close second and any likely form with one or two more bound waters, which may last only among outer ones. The lowest of those was then taken, by that method and the potential's vibrations, or by DFT's own where those were in doubt. It's used in every method. The model with no outer waters uses the form from which that cluster was begun, which needn't be its own lowest. Except under its clusters, a species is described below as it is with no outer waters.", "outer_waters": "The learned potential searched about 250 arrangements of the outer waters on that form, and B3LYP-D4 relaxed the whole of the likeliest cluster in which the solute keeps its protons and ligands. Its vibrations are from one-sided differences of DFT's forces, less the potential's estimate of their anharmonic error. A solute X has the chemical potential of X(H₂O)₁₂, less that of (H₂O)₁₂ at a twelfth of the liquid's concentration. One minimum so stands for the liquid's many arrangements. Bound waters may come off as it relaxes, which leaves more than 12 outer ones, and those further ones are subtracted at water's own chemical potential. The solute's conformation isn't searched again among the waters, so it may keep an inner hydrogen bond that they would really open. A free ligand, or an ion with only water's ligands, usually has the mean of two or three independent searches. Any CCSD(T) value with outer waters is ωB97M-V's, plus what CCSD(T) changes in the reaction without them, in which each proton is for this counted as H₃O⁺ less H₂O. There is none if a species has another form among the waters.", "free_energies": "All methods share the terms for nuclear motion: a rigid rotor with B3LYP-D4's unscaled harmonic vibrations, from differences of its forces, with Grimme's free-rotor entropy for modes under about 100 cm⁻¹. Small imaginary wavenumbers, which waters' nearly free turns often give, count as real. The terms include the spin's multiplicity and the symmetry number, which for a complex and its clusters is that of its donors on the nearest ideal polyhedron, halved if it's chiral and its ligand isn't. A linear complex has the whole molecule's, if that is larger. Other forms, conformers and orbital degeneracy aren't counted. Solutes are at 1 mol/L, and water is the pure liquid.", "energies": "Final energies are single points by PySCF, in the def2-TZVPD basis with density fitting, in SMD's continuum of water at 25 °C, with SMD18's radii for Br and I and at least 2 Å for each metal. Elements past Kr have def2's scalar-relativistic core potentials, and there is no other relativity, no spin–orbit coupling and no counterpoise correction. The second continuum is C-PCM, with 1.2 times the van der Waals radii (1.32 Å for H, and at least 2.4 Å for metals) and no surface tensions. The values in a vacuum are on the same structures. There most ions with two or more negative charges don't bind their last electrons, which only the basis holds in. CCSD(T) is a composite estimate of its basis limit in a vacuum, with ωB97M-V's solvation energy added: Hartree–Fock in quadruple zeta, MP2's correlation extrapolated from triple and quadruple zeta (both by PySCF), and Psi4's DLPNO-CCSD(T) less its local MP2 in triple zeta, with its normal cut-offs, but for a tight one on pairs and looser ones on triples. The bases are jun-cc-pV(n+d)Z for H, B to F and Al to Cl, cc-pwCVnZ for the d block, and aug-cc-pwCVnZ less its highest diffuse shell for the heavier p block, with core potentials from Cu on. The d block's outer cores and the heavier p block's d shells are correlated, and other cores are frozen. On 14 small reactions of ours, the local approximation was 0.014 eV (0.6% of their mean size) from canonical CCSD(T) on average, and at most 0.04 eV (3%), and bound every complex a little too weakly. ωB97M-V was repeated in def2-QZVPPD, as a check of the basis. Psi4 repeated ωB97M-V as a second code, with PCMSolver's IEF-PCM on the same spheres, in the median of five tilings. It began from PySCF's orbitals in a small basis, and took from PySCF SMD's surface tensions and any core potentials' integrals.", "water": "With outer waters, a water molecule's chemical potential is the step from (H₂O)₁₂ to (H₂O)₁₃, by the means of about 16 searches of each. Without them, it's that of one molecule in the continuum, at 55.34 mol/L.", "properties": "Charges, spins and Wiberg's bond orders are of ωB97M-V's orbitals in SMD, in intrinsic atomic orbitals that are built on the free atoms' Hartree–Fock orbitals. The frontier levels are that calculation's too, where the lowest empty one is often a diffuse state, and the dipole is about the centre of mass.", "tests": "Of 464 species that were searched again with twice the starts, 13 came out over 14 kJ/mol lower with outer waters, which is 2.5 powers of ten in a constant, and 13 as much higher. The largest fall was 25 kJ/mol. Of 925 searches of outer waters on ions that had several, 1 ended over 25 kJ/mol above their middle one, or the lower of two. Such a stray is left out, but wouldn't be noticed in a complex with a ligand, which nearly always has only one. In 189 reactions with no outer waters, ωB97M-V/def2-QZVPPD was 2.9 kJ/mol from the main method on average (4.2% of their free energies' mean size). In 189 reactions with no outer waters, ωB97M-V by Psi4 was 0.9 kJ/mol from the main method on average (1.3% of their free energies' mean size).", "runs": "The runs below include those on rival forms, whose warnings needn't apply to the forms that are used."}, "results": [{"model": "with 12 outer waters", "equation": "[Sn(C₂O₄)(OH)₂(H₂O)₂] + C₂H₂O₄ ⇌ [Sn(C₂O₄)₂(H₂O)₂] + 2 H₂O", "known_error": "We found too few measured constants of this sort to check it. As a rough guide, this is the check of our binding constants. Against 553 binding constants that were measured, or follow from measured constants, ωB97M-V's values with 12 outer waters were 2.5 powers of ten off on average (50% of their mean size), with a mean error of +1.8.", "scatter": "Independent searches of one solute's outer waters scatter by about 6 kJ/mol, which here is a standard deviation of about 1.5 in the value.", "log₁₀ K of exchange": {"ωB97M-V": 4.0, "PBE0-D3(BJ)": 5.3, "r²SCAN-D4": 3.6, "CCSD(T)": 5.1}, "agreement": "The 4 methods agree in sign, and span 1.7, or 42% of ωB97M-V's value. They share the structures and the model of the water, whose errors aren't in that spread."}, {"model": "with no outer waters", "equation": "[Sn(C₂O₄)(OH)₂(H₂O)₂] + C₂H₂O₄ ⇌ [Sn(C₂O₄)₂(H₂O)₂] + 2 H₂O", "known_error": "We found too few measured constants of this sort to check it. As a rough guide, this is the check of our binding constants. Against 553 binding constants that were measured, or follow from measured constants, ωB97M-V's values with no outer waters were 9.3 powers of ten off on average (185% of their mean size), with a mean error of +9.3.", "log₁₀ K of exchange": {"ωB97M-V": 2.0, "PBE0-D3(BJ)": 2.3, "r²SCAN-D4": 1.7, "LC-ωPBE-D3(BJ)": 2.9, "CCSD(T)": 3.1}, "agreement": "The 5 methods agree in sign, and span 1.4, or 70% of ωB97M-V's value. They share the structures and the model of the water, whose errors aren't in that spread.", "in_another_continuum": {"ωB97M-V in C-PCM": -0.6}, "repeats": {"ωB97M-V": 1.99, "ωB97M-V/def2-QZVPPD": 2.01, "ωB97M-V by Psi4": 1.88}}], "free_energy's_parts_kJ_per_mol": {"ωB97M-V energy in a vacuum": 92.8, "ωB97M-V SMD solvation": -98.1, "B3LYP-D4 nuclear motion, with spin and symmetry": -6.1, "total with no outer waters": -11.3, "ωB97M-V change to the model with outer waters": -11.4, "total with 12 outer waters": -22.7}, "species": [{"species": "[Sn(C₂O₄)(OH)₂(H₂O)₂]", "spin": "singlet", "coordination_number": 6, "shape": "octahedral", "opposite_each_other": ["H₂O and H₂O", "OH and carboxyl O of C₂O₄", "OH and carboxyl O of C₂O₄"], "bonds_to_the_centre": [{"donor": "carboxyl O of C₂O₄", "B3LYP-D4_lengths_Å": [2.104, 2.105], "ωB97M-V_bond_orders": [0.43, 0.43]}, {"donor": "OH", "B3LYP-D4_lengths_Å": [1.994, 1.994], "ωB97M-V_bond_orders": [0.66, 0.66]}, {"donor": "H₂O", "B3LYP-D4_lengths_Å": [2.215, 2.215], "ωB97M-V_bond_orders": [0.32, 0.32]}], "ωB97M-V_charges_e": {"Sn": 2.01, "C₂O₄": -1.37, "OH, on average": -0.53, "H₂O, on average": 0.21}, "most_positive_proton": {"on": "O", "ωB97M-V_charge_e": 0.453, "B3LYP-D4_bond_length_Å": 0.975}, "ωB97M-V_levels_eV": {"highest filled": -10.369, "lowest empty": 0.115}, "ωB97M-V_dipole_D": 16.94, "ωB97M-V_SMD_solvation_energy_kJ_per_mol": -235.7, "CCSD_T1_diagnostic": 0.016, "B3LYP-D4_zero_point_energy_kJ_per_mol": 268.3, "symmetry_number": 2, "searched": {"relaxations by the learned potential": 440, "constitutions ranked by DFT": 36, "forms that DFT began to relax": 12}, "other_forms": [{"form": "[Sn(C₂O₄)(OH)₂(H₂O)₃]", "spin": "singlet", "shape": "pentagonal bipyramidal", "donors": {"carboxyl O of C₂O₄": 2, "H₂O": 3, "OH": 2}, "free_energy_above_it_with_no_outer_waters_kJ_per_mol": {"ωB97M-V": 15.2, "PBE0-D3(BJ)": 20.9, "r²SCAN-D4": 13.4, "LC-ωPBE-D3(BJ)": 23.2}}], "forms_compared_with_outer_waters": {"about": "Each is from its own search, and as DFT left it. Their free energies are by ωB97M-V and the learned potential's vibrations, and are unsure by about 10 kJ/mol. ", "forms": [{"form": "[Sn(C₂O₄)(OH)₂(H₂O)₂]", "spin": "singlet", "shape": "octahedral", "donors": {"carboxyl O of C₂O₄": 2, "OH": 2, "H₂O": 2}, "free_energy_kJ_per_mol": 0}, {"form": "[Sn(C₂O₄)(OH)₂(H₂O)₃]", "spin": "singlet", "shape": "pentagonal bipyramidal", "donors": {"carboxyl O of C₂O₄": 2, "H₂O": 3, "OH": 2}, "free_energy_kJ_per_mol": 26}]}, "its_clusters_with_outer_waters": [{"hydrogen_bonds_given_to_the_outer_waters": 5, "hydrogen_bonds_taken_from_them": 6, "ωB97M-V_charge_on_them_e": 0.14, "B3LYP-D4_bonds_to_the_centre_Å": {"carboxyl O of C₂O₄": [2.114, 2.14], "OH": [2.001, 2.029], "H₂O": [2.113, 2.157]}, "ωB97M-V_chemical_potential_less_that_with_no_outer_waters_kJ_per_mol": -29.1}]}, {"species": "C₂H₂O₄", "spin": "singlet", "the_ligands'_movable_protons_are_on": {"carboxyl O": 2}, "most_positive_proton": {"on": "O", "ωB97M-V_charge_e": 0.444, "B3LYP-D4_bond_length_Å": 0.978}, "ωB97M-V_most_negative_donor's_charge_e": -0.55, "ωB97M-V_levels_eV": {"highest filled": -10.83, "lowest empty": 0.26}, "ωB97M-V_dipole_D": 4.28, "ωB97M-V_SMD_solvation_energy_kJ_per_mol": -45.9, "CCSD_T1_diagnostic": 0.0162, "B3LYP-D4_zero_point_energy_kJ_per_mol": 126.8, "symmetry_number": 1, "searched": {"relaxations by the learned potential": 176, "constitutions ranked by DFT": 1, "forms that DFT began to relax": 4}, "its_clusters_with_outer_waters": [{"hydrogen_bonds_given_to_the_outer_waters": 2, "hydrogen_bonds_taken_from_them": 3, "ωB97M-V_charge_on_them_e": 0.19, "ωB97M-V_chemical_potential_less_that_with_no_outer_waters_kJ_per_mol": -1.9}, {"hydrogen_bonds_given_to_the_outer_waters": 2, "hydrogen_bonds_taken_from_them": 2, "ωB97M-V_charge_on_them_e": 0.16, "ωB97M-V_chemical_potential_less_that_with_no_outer_waters_kJ_per_mol": -6.9}, {"hydrogen_bonds_given_to_the_outer_waters": 2, "hydrogen_bonds_taken_from_them": 4, "ωB97M-V_charge_on_them_e": 0.23, "ωB97M-V_chemical_potential_less_that_with_no_outer_waters_kJ_per_mol": -8.8}]}, {"species": "[Sn(C₂O₄)₂(H₂O)₂]", "spin": "singlet", "coordination_number": 6, "shape": "octahedral", "opposite_each_other": ["H₂O and carboxyl O of C₂O₄", "H₂O and carboxyl O of C₂O₄", "carboxyl O of C₂O₄ and carboxyl O of C₂O₄"], "bonds_to_the_centre": [{"donor": "carboxyl O of C₂O₄", "B3LYP-D4_lengths_Å": [2.055, 2.057, 2.069, 2.07], "ωB97M-V_bond_orders": [0.49, 0.49, 0.47, 0.47]}, {"donor": "H₂O", "B3LYP-D4_lengths_Å": [2.148, 2.149], "ωB97M-V_bond_orders": [0.38, 0.38]}], "ωB97M-V_charges_e": {"Sn": 2.06, "C₂O₄, on average": -1.28, "H₂O, on average": 0.25}, "most_positive_proton": {"on": "O", "ωB97M-V_charge_e": 0.465, "B3LYP-D4_bond_length_Å": 0.977}, "ωB97M-V_levels_eV": {"highest filled": -10.617, "lowest empty": -0.125}, "ωB97M-V_dipole_D": 22.5, "ωB97M-V_SMD_solvation_energy_kJ_per_mol": -318.1, "CCSD_T1_diagnostic": 0.0171, "B3LYP-D4_zero_point_energy_kJ_per_mol": 272.8, "symmetry_number": 1.0, "searched": {"relaxations by the learned potential": 308, "constitutions ranked by DFT": 32, "forms that DFT began to relax": 9}, "other_forms": [{"form": "[Sn(C₂HO₄)(C₂O₄)(OH)(H₂O)₂]", "spin": "singlet", "shape": "octahedral", "donors": {"carboxyl O of C₂O₄": 2, "carboxyl O of C₂HO₄": 1, "H₂O": 2, "OH": 1}, "the_ligands'_movable_protons_are_on": {"carboxyl O": 1}, "free_energy_above_it_with_no_outer_waters_kJ_per_mol": {"ωB97M-V": 6.8, "PBE0-D3(BJ)": 10.3, "r²SCAN-D4": 6.0, "LC-ωPBE-D3(BJ)": 11.9}}, {"form": "[Sn(C₂O₄)₂(H₂O)₃]", "spin": "singlet", "shape": "pentagonal bipyramidal", "donors": {"carboxyl O of C₂O₄": 4, "H₂O": 3}, "free_energy_above_it_with_no_outer_waters_kJ_per_mol": {"ωB97M-V": 10.9, "PBE0-D3(BJ)": 17.2, "r²SCAN-D4": 8.0, "LC-ωPBE-D3(BJ)": 18.5}}], "B3LYP-D4_harmonic_wavenumbers_cm⁻¹": "43 50 54 80 91 123 127 142 169 173 188 203 224 257 298 320 346 354 356 393 410 486 486 516 543 570 581 588 592 789 790 796 797 842 843 898 898 1224 1236 1319 1342 1595 1596 1750 1751 1765 1772 3672 3677 3745 3746", "B3LYP-D4_atoms_Å": "Sn 0.000 0.000 0.000; O -0.025 -1.933 -0.738; C -1.220 -2.443 -0.893; O -1.444 -3.558 -1.320; C -2.399 -1.498 -0.477; O -2.032 -0.319 -0.033; O -3.553 -1.862 -0.570; O 2.025 0.352 0.020; C 2.487 0.986 -1.032; O 3.654 1.273 -1.197; C 1.406 1.366 -2.101; O 1.722 1.956 -3.115; O 0.186 1.000 -1.803; O 0.288 -0.825 1.962; O -0.497 1.863 0.949; H 0.553 -0.205 2.669; H -0.445 -1.366 2.316; H -1.115 1.824 1.704; H 0.245 2.441 1.214", "forms_compared_with_outer_waters": {"about": "Each is from its own search, and as DFT left it. Their free energies are by ωB97M-V and the learned potential's vibrations, and are unsure by about 10 kJ/mol. ", "forms": [{"form": "[Sn(C₂O₄)₂(H₂O)₂]", "spin": "singlet", "shape": "octahedral", "donors": {"carboxyl O of C₂O₄": 4, "H₂O": 2}, "free_energy_kJ_per_mol": 0}, {"form": "[Sn(C₂HO₄)(C₂O₄)(OH)(H₂O)₂]", "spin": "singlet", "shape": "octahedral", "donors": {"carboxyl O of C₂O₄": 2, "carboxyl O of C₂HO₄": 1, "H₂O": 2, "OH": 1}, "the_ligands'_movable_protons_are_on": {"carboxyl O": 1}, "free_energy_kJ_per_mol": 15}]}, "its_clusters_with_outer_waters": [{"hydrogen_bonds_given_to_the_outer_waters": 4, "hydrogen_bonds_taken_from_them": 4, "ωB97M-V_charge_on_them_e": 0.37, "B3LYP-D4_bonds_to_the_centre_Å": {"carboxyl O of C₂O₄": [2.073, 2.077, 2.097, 2.1], "H₂O": [2.07, 2.087]}, "ωB97M-V_chemical_potential_less_that_with_no_outer_waters_kJ_per_mol": -64.4}], "the_first_cluster's_B3LYP-D4_atoms_Å": "Sn 0.000 0.000 0.000; O -0.413 -1.948 -0.657; C -1.640 -2.163 -1.031; O -2.075 -3.225 -1.438; C -2.576 -0.915 -0.917; O -1.989 0.187 -0.570; O -3.778 -1.006 -1.130; O 2.000 -0.378 0.394; C 2.836 -0.044 -0.547; O 4.048 -0.099 -0.440; C 2.166 0.463 -1.866; O 2.857 0.769 -2.827; O 0.872 0.527 -1.836; O -0.421 -0.505 1.962; O -0.018 2.045 0.415; H 0.275 -0.134 2.625; H -1.359 -0.193 2.288; H -0.612 2.372 1.175; H 0.919 2.492 0.497; O -7.336 0.930 1.722; H -7.387 0.469 2.572; H -6.387 0.866 1.460; O -4.681 0.794 0.965; H -4.355 1.687 0.698; H -4.544 0.230 0.180; O -2.637 0.401 2.810; H -3.374 0.401 2.150; H -2.349 1.341 2.824; O 5.412 2.491 3.995; H 5.374 3.461 4.016; H 5.286 2.222 4.919; O 1.327 0.422 3.595; H 2.133 0.770 3.133; H 0.961 1.180 4.075; O -1.668 2.915 2.216; H -2.423 3.205 1.639; H -1.403 3.686 2.741; O 1.429 1.958 -4.961; H 1.943 1.535 -4.239; H 2.096 2.235 -5.606; O 2.294 3.042 0.576; H 2.311 3.957 0.897; H 2.797 2.507 1.245; O 3.546 1.408 2.326; H 4.005 0.754 1.773; H 4.233 1.792 2.929; O -3.614 3.284 0.388; H -3.020 3.335 -0.406; H -4.198 4.055 0.339; O -1.742 3.250 -1.594; H -1.431 4.122 -1.882; H -1.023 2.898 -1.032; O -5.389 -3.250 -1.753; H -6.272 -2.854 -1.706; H -4.779 -2.512 -1.545"}], "run_times": ["a search by a learned potential (OrbMol-v2, with a cheap continuum), with single points by B3LYP-D4 in C-PCM water in PySCF (20 atoms): 199 s on 16 vCPUs (Intel Xeon).", "relaxation of the likeliest forms by B3LYP-D4 in C-PCM water, in PySCF, 2 runs (20 atoms): 279 to 963 s each on 8 vCPUs (AMD EPYC, Intel Xeon).", "a search by a learned potential (OrbMol-v2, with a cheap continuum), with single points and forces by B3LYP-D4 in C-PCM water in PySCF, 2 runs (20 to 25 atoms): 435 to 981 s each on 16 vCPUs (AMD EPYC).", "a search by a learned potential (OrbMol-v2, with a cheap continuum), with single points by B3LYP-D4 in C-PCM water in PySCF, 2 runs (3 to 8 atoms): 18 to 63 s each on 8 vCPUs (AMD EPYC).", "relaxation of the likeliest forms by B3LYP-D4 in C-PCM water, in PySCF, 2 runs (3 to 8 atoms): 17 to 76 s each on 4 vCPUs (AMD EPYC).", "vibrations by B3LYP-D4 in C-PCM water, in PySCF, 2 runs (3 to 8 atoms): 5 to 92 s each on 4 vCPUs (AMD EPYC).", "def2-TZVPD single points in PySCF, in four functionals in SMD water, and in ωB97M-V also in C-PCM and a vacuum, 11 runs (3 to 20 atoms): 11 to 771 s each on 4 vCPUs (AMD EPYC, Intel Xeon).", "vibrations by B3LYP-D4 in C-PCM water, in PySCF, 5 runs (17 to 22 atoms): 322 to 840 s each on 16 vCPUs (AMD EPYC, Intel Xeon).", "a search of outer waters by a learned potential (OrbMol-v2, with a cheap continuum), 7 runs (44 to 58 atoms): 692 to 1,611 s each on 32 vCPUs (AMD EPYC, Intel Xeon).", "relaxation with outer waters by B3LYP-D4 in C-PCM water, in PySCF, 6 runs (44 to 56 atoms): 292 to 1,563 s each on 16 vCPUs (AMD EPYC, Intel Xeon).", "def2-TZVPD single points in PySCF, in three functionals in SMD water, 4 runs (53 to 58 atoms): 905 to 1,348 s each on 32 vCPUs (AMD EPYC, Intel Xeon).", "vibrations with outer waters by B3LYP-D4 in C-PCM water, in PySCF, 8 runs (44 to 55 atoms): 1,257 to 2,492 s each on 32 vCPUs (AMD EPYC, Intel Xeon).", "def2-TZVPD single points in PySCF, in three functionals in SMD water, 3 runs (44 atoms): 649 to 722 s each on 16 vCPUs (AMD EPYC, Intel Xeon).", "relaxation of the likeliest forms by B3LYP-D4 in C-PCM water, in PySCF (25 atoms): 888 s on 16 vCPUs (AMD EPYC).", "def2-TZVPD single points in PySCF, in four functionals in SMD water, and in ωB97M-V also in C-PCM and a vacuum, 4 runs (19 to 25 atoms): 523 to 855 s each on 8 vCPUs (AMD EPYC, Intel Xeon).", "relaxation with outer waters by B3LYP-D4 in C-PCM water, in PySCF (58 atoms): 744 s on 32 vCPUs (AMD EPYC).", "ωB97M-V/def2-QZVPPD single point in SMD water, in PySCF (17 atoms): 215 s on 8 vCPUs (AMD EPYC).", "ωB97M-V/def2-QZVPPD single point in SMD water, in PySCF, 2 runs (3 to 8 atoms): 8 to 28 s each on 4 vCPUs (AMD EPYC).", "ωB97M-V/def2-QZVPPD single point in SMD water, in PySCF (19 atoms): 203 s on 16 vCPUs (Intel Xeon)."]}